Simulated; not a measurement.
{"formula": "NaTl3Sb2Te6", "space_group": "C2/m", "property": "electric field gradients and quadrupole couplings", "method": {"name": "r²SCAN+rVV10", "program": "dft", "known_error": "In our tests on 74 crystals, 83 quadrupole couplings of various elements lay typically 10% from the measured ones, and within 25% four times in five, though small ones can be far off."}, "notes": ["The gradients are for atoms at rest. Vzz is the tensor's principal value of largest size. A coupling is the size of eQVzz/h, for the isotope's tabulated quadrupole moment Q (Stone, IAEA, INDC(NDS)-0833, 2021). A site's number counts its element's sites in the structure's order.", "Spin–orbit coupling is left out, which can move the gradients at and beside Tl, Sb and Te. In our tests it moved some heavy elements' by next to nothing, and Bi's in Bi₂Se₃ by over half.", "We haven't compared a gradient at Tl1 and Tl2 with measurement, so the known error doesn't cover it."], "caution": "Some of these results are doubtful; see the notes after them.", "values": {"sites": {"Na": {"Vzz_1e21_V_per_m2": -0.21, "asymmetry": 0.88, "isotope": "23Na", "quadrupole_coupling_size_MHz": 0.538, "highest_NQR_line_MHz": 0.302}, "Tl1": {"Vzz_1e21_V_per_m2": -5.22, "asymmetry": 0.66}, "Tl2": {"Vzz_1e21_V_per_m2": 6.61, "asymmetry": 0.4}, "Sb": {"Vzz_1e21_V_per_m2": 1.48, "asymmetry": 0.87, "Vzz_axis": "towards a neighbouring Te", "isotope": "121Sb", "quadrupole_coupling_size_MHz": 19.4, "highest_NQR_line_MHz": 5.23}, "Te1": {"Vzz_1e21_V_per_m2": -32.1, "asymmetry": 0.15}, "Te2": {"Vzz_1e21_V_per_m2": -26.8, "asymmetry": 0.15}}}, "structure": {"cell": {"a": 7.703, "b": 13.396, "c": 7.854, "beta": 109.59}, "sites": [["Na", "2a", 0, 0, 0], ["Tl", "2d", 0, 0.5, 0.5], ["Tl", "4h", 0, 0.1596, 0.5], ["Sb", "4g", 0, 0.3309, 0], ["Te", "4i", 0.2666, 0, 0.7742], ["Te", "8j", 0.2465, 0.3281, 0.763]], "relaxed_in": "r²SCAN+rVV10", "starting_structure": "a calculated one from the Alexandria database"}, "ground_state": {"method": "r²SCAN+rVV10", "program": "dft", "energy_above_hull_meV_per_atom": 38, "magnetic_order": "none"}, "notes_on_the_results": {"notes": ["By Löwdin's projections, Sb's p orbital along the axis of Vzz holds 0.90 electrons, and the two across it 0.91 each on average. These counts move charge from anions to cations, so they compare only between sites with like neighbours, and to about 0.03 electron. In our tests an imbalance of under 0.2 electron followed the gradient poorly.", "At Na, Tl1, Tl2, Te1 and Te2, a coarser mesh of k-points may change the gradient by up to a quarter, or by 0.04 × 10²¹ V/m² where it is small.", "Where the asymmetry is near 1, Vzz's sign and axis say little."]}, "run_times": {"this_property": ["r²SCAN+rVV10 single point with electric field gradients, 2 runs (12 atoms): 25 s (294 k-points) and 48 s (525 k-points) on 16 vCPUs (Intel Xeon).", "r²SCAN+rVV10 single point (12 atoms, 294 k-points): 44 s on 16 vCPUs (Intel Xeon).", "Together these used 31 vCPU-minutes."]}}